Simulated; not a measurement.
{"formula": "ZnNi9O10", "space_group": "P-1", "property": "infrared spectrum", "method": {"name": "r²SCAN+U (U = 2.4 eV on Ni), from the harmonic vibrations at Γ and the Born charges, with those charges from Berry phases, and with the electronic permittivity in HSE06", "program": "dft", "known_error": "In our tests of r²SCAN on 200 measured infrared and Raman lines of 41 crystals, half of the frequencies were within 1.6% and nine in ten within 7%, soft ones worst, but no intensity was compared with a measurement; none of those tests was on a magnet."}, "notes": ["By symmetry, the optical modes are 24Ag, seen in Raman spectra alone; and 33Au, seen in infrared spectra alone.", "Only a few kinds of bond are examined in naming a mode's motion, so it may also stretch others.", "The lines are at their harmonic, transverse frequencies. Stability away from Γ wasn't calculated. Intensities are areas, averaged over directions and for a mole of the formula as it's written. A relative one has the largest as 100, and is null where symmetry forbids the line. Only the main shares of the kinetic energy are given.", "The remaining notes are on the crystal's structure and ground state.", "In our tests on oxides of divalent Mn or Ni, the gap in r²SCAN with a U was mostly too narrow, by up to 1.8 eV.", "r²SCAN+U can choose the wrong magnetic order, or give one to a crystal that really has none."], "caution": "Some of these results are doubtful; see the notes after them.", "structure": {"cell": {"a": 5.135, "b": 5.924, "c": 6.625, "alpha": 77.18, "beta": 75.09, "gamma": 73.28}, "sites": [["Zn", "1a", 0, 0, 0], ["Ni", "1c", 0, 0.5, 0], ["Ni", "2i", 0.2005, 0.3002, 0.5996], ["Ni", "2i", 0.2005, 0.7995, 0.6001], ["Ni", "2i", 0.3989, 0.6, 0.2005], ["Ni", "2i", 0.3997, 0.1002, 0.2005], ["O", "1f", 0.5, 0, 0.5], ["O", "1h", 0.5, 0.5, 0.5], ["O", "2i", 0.0997, 0.4003, 0.2999], ["O", "2i", 0.1004, 0.8993, 0.3023], ["O", "2i", 0.3017, 0.6982, 0.8987], ["O", "2i", 0.3025, 0.2012, 0.8994]], "relaxed_in": "r²SCAN+U (U = 2.4 eV on Ni)", "starting_structure": "a calculated one from the Materials Project"}, "values": {"infrared_active_lines": 33, "strongest_line_cm-1": 369, "its_intensity_km_per_mol": 3159, "total_intensity_km_per_mol": 11274, "highest_polar_longitudinal_frequency_cm-1": 591, "lines": [{"frequency_cm-1": 154, "symmetry": "Au", "relative_intensity": 0, "raman_active": false, "kinetic_energy": "Zn 55%, Ni 39%"}, {"frequency_cm-1": 163, "symmetry": "Au", "relative_intensity": 1, "raman_active": false, "kinetic_energy": "Zn 66%, Ni 30%"}, {"frequency_cm-1": 168, "symmetry": "Ag", "relative_intensity": null, "raman_active": true, "kinetic_energy": "Ni 87%"}, {"frequency_cm-1": 168, "symmetry": "Au", "relative_intensity": 0, "raman_active": false, "kinetic_energy": "Zn 59%, Ni 36%"}, {"frequency_cm-1": 181, "symmetry": "Au", "relative_intensity": 0, "raman_active": false, "kinetic_energy": "Ni 81%"}, {"frequency_cm-1": 186, "symmetry": "Au", "relative_intensity": 0, "raman_active": false, "kinetic_energy": "Ni 82%"}, {"frequency_cm-1": 190, "symmetry": "Au", "relative_intensity": 0, "raman_active": false, "kinetic_energy": "Ni 86%"}, {"frequency_cm-1": 190, "symmetry": "Ag", "relative_intensity": null, "raman_active": true, "kinetic_energy": "Ni 91%"}, {"frequency_cm-1": 193, "symmetry": "Ag", "relative_intensity": null, "raman_active": true, "kinetic_energy": "Ni 92%"}, {"frequency_cm-1": 197, "symmetry": "Au", "relative_intensity": 0, "raman_active": false, "kinetic_energy": "Ni 91%"}, {"frequency_cm-1": 203, "symmetry": "Ag", "relative_intensity": null, "raman_active": true, "kinetic_energy": "Ni 95%"}, {"frequency_cm-1": 205, "symmetry": "Ag", "relative_intensity": null, "raman_active": true, "kinetic_energy": "Ni 99%"}, {"frequency_cm-1": 205, "symmetry": "Au", "relative_intensity": 0, "raman_active": false, "kinetic_energy": "Ni 96%"}, {"frequency_cm-1": 209, "symmetry": "Ag", "relative_intensity": null, "raman_active": true, "kinetic_energy": "Ni 98%"}, {"frequency_cm-1": 215, "symmetry": "Au", "relative_intensity": 0, "raman_active": false, "kinetic_energy": "Ni 93%"}, {"frequency_cm-1": 219, "symmetry": "Ag", "relative_intensity": null, "raman_active": true, "kinetic_energy": "Ni 96%"}, {"frequency_cm-1": 221, "symmetry": "Au", "relative_intensity": 0, "raman_active": false, "kinetic_energy": "Ni 92%"}, {"frequency_cm-1": 228, "symmetry": "Ag", "relative_intensity": null, "raman_active": true, "kinetic_energy": "Ni 97%"}, {"frequency_cm-1": 264, "symmetry": "Au", "relative_intensity": 0, "raman_active": false, "kinetic_energy": "Ni 88%"}, {"frequency_cm-1": 269, "symmetry": "Au", "relative_intensity": 0, "raman_active": false, "kinetic_energy": "Ni 80%, Zn 15%"}, {"frequency_cm-1": 274, "symmetry": "Au", "relative_intensity": 0, "raman_active": false, "kinetic_energy": "Ni 89%"}, {"frequency_cm-1": 275, "symmetry": "Ag", "relative_intensity": null, "raman_active": true, "kinetic_energy": "Ni 97%"}, {"frequency_cm-1": 278, "symmetry": "Ag", "relative_intensity": null, "raman_active": true, "kinetic_energy": "Ni 96%"}, {"frequency_cm-1": 291, "symmetry": "Au", "relative_intensity": 0, "raman_active": false, "kinetic_energy": "Ni 83%"}, {"frequency_cm-1": 295, "symmetry": "Ag", "relative_intensity": null, "raman_active": true, "kinetic_energy": "Ni 95%"}, {"frequency_cm-1": 297, "symmetry": "Au", "relative_intensity": 0, "raman_active": false, "kinetic_energy": "Ni 89%"}, {"frequency_cm-1": 302, "symmetry": "Ag", "relative_intensity": null, "raman_active": true, "kinetic_energy": "Ni 99%"}, {"frequency_cm-1": 334, "symmetry": "Ag", "relative_intensity": null, "raman_active": true, "kinetic_energy": "O 95%"}, {"frequency_cm-1": 353, "symmetry": "Au", "relative_intensity": 1, "raman_active": false, "kinetic_energy": "O 97%", "motion": "stretches Ni–O"}, {"frequency_cm-1": 356, "symmetry": "Ag", "relative_intensity": null, "raman_active": true, "kinetic_energy": "O 98%", "motion": "stretches Ni–O"}, {"frequency_cm-1": 361, "symmetry": "Au", "relative_intensity": 3, "raman_active": false, "kinetic_energy": "O 97%", "motion": "stretches Ni–O"}, {"frequency_cm-1": 367, "symmetry": "Ag", "relative_intensity": null, "raman_active": true, "kinetic_energy": "O 92%"}, {"frequency_cm-1": 369, "symmetry": "Au", "relative_intensity": 100, "raman_active": false, "kinetic_energy": "O 80%, Ni 20%", "motion": "stretches Ni–O"}, {"frequency_cm-1": 376, "symmetry": "Au", "relative_intensity": 38, "raman_active": false, "kinetic_energy": "O 87%", "motion": "stretches Ni–O"}, {"frequency_cm-1": 379, "symmetry": "Ag", "relative_intensity": null, "raman_active": true, "kinetic_energy": "O 89%", "motion": "stretches Ni–O"}, {"frequency_cm-1": 379, "symmetry": "Au", "relative_intensity": 25, "raman_active": false, "kinetic_energy": "O 88%", "motion": "stretches Ni–O"}, {"frequency_cm-1": 382, "symmetry": "Au", "relative_intensity": 44, "raman_active": false, "kinetic_energy": "O 88%", "motion": "stretches Ni–O"}, {"frequency_cm-1": 383, "symmetry": "Ag", "relative_intensity": null, "raman_active": true, "kinetic_energy": "O 93%", "motion": "stretches Ni–O"}, {"frequency_cm-1": 384, "symmetry": "Ag", "relative_intensity": null, "raman_active": true, "kinetic_energy": "O 93%", "motion": "stretches Ni–O"}, {"frequency_cm-1": 384, "symmetry": "Au", "relative_intensity": 79, "raman_active": false, "kinetic_energy": "O 82%, Ni 18%", "motion": "stretches Ni–O"}, {"frequency_cm-1": 387, "symmetry": "Au", "relative_intensity": 17, "raman_active": false, "kinetic_energy": "O 92%", "motion": "stretches Ni–O"}, {"frequency_cm-1": 389, "symmetry": "Au", "relative_intensity": 41, "raman_active": false, "kinetic_energy": "O 88%", "motion": "stretches Ni–O"}, {"frequency_cm-1": 395, "symmetry": "Ag", "relative_intensity": null, "raman_active": true, "kinetic_energy": "O 95%", "motion": "stretches Ni–O"}, {"frequency_cm-1": 398, "symmetry": "Au", "relative_intensity": 2, "raman_active": false, "kinetic_energy": "O 96%", "motion": "stretches Ni–O"}, {"frequency_cm-1": 411, "symmetry": "Ag", "relative_intensity": null, "raman_active": true, "kinetic_energy": "O 95%", "motion": "stretches Ni–O"}, {"frequency_cm-1": 414, "symmetry": "Au", "relative_intensity": 0, "raman_active": false, "kinetic_energy": "O 95%", "motion": "stretches Ni–O"}, {"frequency_cm-1": 419, "symmetry": "Au", "relative_intensity": 0, "raman_active": false, "kinetic_energy": "O 91%", "motion": "stretches Ni–O"}, {"frequency_cm-1": 425, "symmetry": "Au", "relative_intensity": 0, "raman_active": false, "kinetic_energy": "O 90%", "motion": "stretches Ni–O"}, {"frequency_cm-1": 474, "symmetry": "Au", "relative_intensity": 0, "raman_active": false, "kinetic_energy": "O 98%", "motion": "stretches Ni–O"}, {"frequency_cm-1": 503, "symmetry": "Ag", "relative_intensity": null, "raman_active": true, "kinetic_energy": "O 99%", "motion": "stretches Ni–O"}, {"frequency_cm-1": 504, "symmetry": "Au", "relative_intensity": 0, "raman_active": false, "kinetic_energy": "O 99%", "motion": "stretches Ni–O"}, {"frequency_cm-1": 520, "symmetry": "Ag", "relative_intensity": null, "raman_active": true, "kinetic_energy": "O 99%", "motion": "stretches Ni–O"}, {"frequency_cm-1": 521, "symmetry": "Au", "relative_intensity": 0, "raman_active": false, "kinetic_energy": "O 99%", "motion": "stretches Ni–O"}, {"frequency_cm-1": 523, "symmetry": "Au", "relative_intensity": 0, "raman_active": false, "kinetic_energy": "O 96%", "motion": "stretches Ni–O"}, {"frequency_cm-1": 524, "symmetry": "Ag", "relative_intensity": null, "raman_active": true, "kinetic_energy": "O 95%", "motion": "stretches Ni–O"}, {"frequency_cm-1": 529, "symmetry": "Au", "relative_intensity": 0, "raman_active": false, "kinetic_energy": "O 97%", "motion": "stretches Ni–O"}, {"frequency_cm-1": 534, "symmetry": "Ag", "relative_intensity": null, "raman_active": true, "kinetic_energy": "O 97%"}]}, "ground_state": {"method": "r²SCAN+U", "program": "dft", "energy_above_hull_meV_per_atom": 13, "magnetic_order": "antiferromagnetic"}, "notes_on_the_results": {"notes": ["The field's k-mesh was a little too coarse. So HSE06's response is corrected by half of the change that PBEsol+U shows from that mesh to a converged one, since HSE06's electronic permittivity changed by about that share in our tests. Uncorrected, the mean electronic permittivity is 4.98. In our tests HSE06's electronic permittivity was 5% below the measured one in MnO, and 7 to 25% below PBEsol+U's in four oxides.", "The Born charges, as means over directions and each element's atoms, are 2.48 for Zn, 2.17 for Ni and −2.20 for O."]}, "run_times": {"this_property": ["r²SCAN+U finite-difference Γ-point phonons with their ground state (40 atoms, 32 k-points, spin-polarised): 3.1 h on 16 vCPUs (AMD EPYC).", "r²SCAN+U single point with Berry-phase polarisation, 61 runs (40 atoms, 48 k-points, spin-polarised): 5.7 to 15 min each on 16 vCPUs, summing to 8.3 h.", "HSE06 single point (40 atoms, 12 k-points, spin-polarised): 66 s on 16 vCPUs (AMD EPYC).", "HSE06 DFPT permittivity and Born charges with their ground state (40 atoms, 12 k-points, spin-polarised): 57 min on 32 vCPUs (AMD EPYC).", "PBEsol+U single point, 2 runs (40 atoms, spin-polarised): 20 s (32 k-points) and 55 s (120 k-points) on 16 vCPUs (AMD EPYC).", "PBEsol+U single point with band energies, 2 runs (40 atoms, 120 k-points, spin-polarised): 76 s (bands at 22 k-points) and 1.9 min (bands at 110 k-points) on 16 vCPUs (AMD EPYC).", "PBEsol+U DFPT permittivity and Born charges with their ground state (40 atoms, 12 k-points, spin-polarised): 8.6 min on 16 vCPUs (AMD EPYC).", "PBEsol+U DFPT permittivity and Born charges with their ground state (40 atoms, 48 k-points, 192-point k-mesh for the field's response in a reduced basis, spin-polarised): 22 min on 32 vCPUs (Intel Xeon).", "Together these used 228 vCPU-hours."]}}